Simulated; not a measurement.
{"formula": "NiSO4", "space_group": "Cmcm", "property": "surface energy and band edges", "of": {"face": "(0 0 1)", "termination": "half a plane of Ni, with O at 0.36 Å beneath it as cut"}, "method": {"name": "r²SCAN+U (U = 2.4 eV on Ni) on a slab, with HSE06 for the band edges that are marked so", "program": "dft", "known_error": "Magnets with a gap are untested, and on ten faces of other crystals ionisation energies were on average 0.8 eV too low in r²SCAN and 0.4 eV off in HSE06, and up to 1.7 and 1.1 too low. No slab in those tests had a U."}, "notes": ["The slab was started in the crystal's magnetic order, and no other was tried at the face.", "The band edges are the crystal's own, and leave out the face's states in the gap.", "The moments are sizes, for each element's outermost atoms, however deep those lie. Each is within a sphere whose radius is about 0.4 of its atom's shortest bond, so a change in that bond at the face changes the value by that alone.", "The cut leaves half of one plane on each side, and a face that ends in a whole plane can have very different values.", "The cut breaks 14.8 Ni–O (2.01 to 2.11 Å) bonds per nm², for the two new faces together.", "With a U, the d or f electrons at a face may have several states, and no other was sought.", "The slab is bare and stoichiometric. A learned potential (PET-OMat) chose its cut and starting positions, from which r²SCAN+U relaxed it, with its middle held. A reconstruction may have been missed.", "The remaining notes are on the crystal's structure and ground state.", "In our tests on oxides of divalent Mn or Ni, the gap in r²SCAN with a U was mostly too narrow, by up to 1.8 eV.", "r²SCAN+U can choose the wrong magnetic order, or give one to a crystal that really has none."], "structure": {"cell": {"a": 5.17, "b": 7.864, "c": 6.323}, "sites": [["Ni", "4a", 0, 0, 0], ["S", "4c", 0, 0.3516, 0.25], ["O", "8f", 0, 0.2516, 0.0564], ["O", "8g", 0.2352, 0.4649, 0.25]], "relaxed_in": "r²SCAN+U (U = 2.4 eV on Ni)", "starting_structure": "a measured one from the Crystallography Open Database", "slab": {"atoms": 144, "thickness_A": 19.0, "surface_cell": {"a": 7.86, "b": 10.34, "gamma": 90.0}}}, "values": {"surface_energy_J_per_m2": 0.88, "ionisation_energy_eV": 6.68, "electron_affinity_eV": 2.95, "ionisation_energy_hse06_eV": 7.44, "electron_affinity_hse06_eV": 2.41, "gap_at_face_eV": 2.64, "empty_surface_states_below_conduction_bottom_eV": 1.1, "tensile_surface_stress_averaged_over_directions_N_per_m": -0.3, "outer_atoms_move_out_from_slab_middle_A": {"Ni": -0.37}, "moment_within_spheres_of_topmost_atoms_μB": {"Ni": 1.63}, "their_moment_within_spheres_in_the_crystal_μB": {"Ni": 1.73}}, "ground_state": {"method": "r²SCAN+U", "program": "dft", "energy_above_hull_meV_per_atom": 0, "magnetic_order": "antiferromagnetic"}, "run_times": {"this_property": ["The learned potential PET-OMat, first guess at the structure, which DFT may not use (24 atoms): 9 s on 4 vCPUs (AMD EPYC).", "The learned potential PET-OMat, screening and relaxations of candidate slabs, 4 runs: from 1.9 min (at most 96 atoms, 1 face) to 8.2 min (at most 96 atoms, 8 faces) on 16 vCPUs, summing to 21 min.", "r²SCAN+U relaxation in a fixed cell (120 atoms, 4 k-points, spin-polarised, cell with vacuum, 6 steps): 8 s on one H100 GPU.", "r²SCAN+U relaxation in a fixed cell, 9 runs (spin-polarised, cell with vacuum): from 70 s (72 atoms, 6 k-points, 7 steps) to 7.6 min (144 atoms, 6 k-points, 8 steps) on 16 vCPUs (AMD EPYC), summing to 30 min.", "r²SCAN+U single point, 2 runs (120 atoms, 6 k-points, spin-polarised, cell with vacuum): 5 s each on one H100 GPU.", "r²SCAN+U single point, 2 runs (24 atoms, spin-polarised): 21 s (72 k-points) and 32 s (60 k-points) on 4 vCPUs.", "r²SCAN+U single point, 14 runs (spin-polarised): from 14 s (48 atoms, 24 k-points) to 4.8 min (120 atoms, 12 k-points, cell with vacuum) on 16 vCPUs, summing to 26 min.", "r²SCAN+U single point with band energies, 5 runs (bands at 14 k-points, spin-polarised, cell with vacuum): from 3.0 min (120 atoms, 12 k-points) to 6.5 min (144 atoms, 6 k-points) on 16 vCPUs (AMD EPYC), summing to 27 min.", "r²SCAN+U single point with band energies, 2 runs (24 atoms, bands at 1 k-point, spin-polarised): 16 s (36 k-points) and 22 s (24 k-points) on 4 vCPUs (AMD EPYC).", "HSE06 single point with band energies (24 atoms, 24 k-points, bands at 2 k-points, spin-polarised): 30 s on 16 vCPUs (AMD EPYC).", "HSE06 single point, out of memory (120 atoms, 4 k-points, spin-polarised, cell with vacuum): 49 s on 16 vCPUs (AMD EPYC).", "HSE06 single point, 2 runs (4 k-points, spin-polarised, cell with vacuum): 2.1 h (96 atoms) and 4.8 h (120 atoms) on 32 vCPUs.", "HSE06 single point, unfinished, 2 runs (72 atoms, 4 k-points, spin-polarised, cell with vacuum): 5.0 h each on 16 vCPUs (AMD EPYC).", "Together these used 409 vCPU-hours and 18 s of an H100.", "These runs were for 5 cuts of its faces together."]}}